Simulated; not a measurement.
{"material": "amorphous TeO₂", "defect": "V in place of Te", "method": "These results are calculated by density functional theory, in the hybrid HSE06 unless a key names another functional. The film is modelled by 6 periodic cells, with no surface, which were chosen from 8 for a low energy and a wide gap. First the learned potential PET-MAD-S 1.6 quenched them from the melt at about 50 K/ps, with springs to keep hot anions from pairing. r²SCAN then aged each by keeping whichever of over 100 local disturbances lowered it, and r²SCAN+rVV10 relaxed it to zero stress. Plain r²SCAN then relaxed its atoms once more. Each site is a random Te atom of a cell. The film only relaxes about the defect, and isn't melted or annealed with it, so an impurity that was there during growth may be bonded otherwise. Our plane-wave PAW DFT code relaxed each charge at fixed volume and spin, first in r²SCAN (500 eV) from distorted starts and from the neighbouring charges' structures, and then in HSE06 (450 eV) from the best of those, at Γ. Spin–orbit coupling and zero-point motion are left out. Charged cells have Kumagai and Oba's correction, and vertical levels that of Gake et al., both in our own code, with the film's dielectric constants from perturbation theory in r²SCAN, at Γ in one to three of its cells.", "known_error": "In our tests, mostly on vacancies, H and main-group guests in oxides and nitrides, a site's thermodynamic level in HSE06 moved by 0.05 eV in VASP at the same structures (root mean square), by 0.2 in a cell four times as large, and by 0.2 with 60% more starts, which moved a mean of six sites by 0.1. Most hardly moved, and a few by 1 eV or more. Those starts moved HSE06's vertical levels by 0.4 eV, and formation energies in both HSE06 and r²SCAN by 0.2, apart from two sites in Si₃N₄. Where we compared them, HSE06's gaps of such cells lay from about 1.5 eV under measured ones (SiO₂ and AlN) to about 1 over (Nb₂O₅), so whether a level near an edge is in a real film's gap isn't settled.", "check_against_measurements": "In HSE06, eleven vertical levels in amorphous oxides were 0.9 eV from measured absorption, photoemission and detrapping energies (root mean square), which misses our bar of 0.6, though an absorption also has the attraction that these leave out. The error in a change was 1.2 eV, against 2.1 for predicting none. HSE06's thermodynamic levels in two silicate glasses failed against redox potentials in melts: under 80% of pairs were in order, and changes were worse than predicting none. A melt compensates each charge and these cells don't, and the errors follow the defect's charge, by about 1 eV for each unit.", "definitions": "A level is the Fermi level at which two relaxed charges are equal in energy, whatever barrier lies between them. A vertical level keeps the atoms of its first charge, and has no attraction between electron and hole. Each method's edges are its own highest filled and lowest empty levels of the same cell with nothing added. They can be tail states, and they and the film's own traps can lie on the miscoordinated atoms that a fast quench leaves. U is the level at which a charge gains an electron less that at which it loses one. It is given only at sites where every carrier is on or beside the defect, and the spin on the V changes in both steps with no bond between anions made or broken, so its mean needn't be the difference of the mean levels. A carrier counts as spread if under about half of it lies in a sphere of 15 atoms' volume. So small a cell can't hold a shallow, hydrogen-like state. A state with no unpaired electron is spin-restricted. Each method has its own state of each charge, which is the lowest that it found, except that one with a spread carrier has to be 0.7 eV lower to count, and one with a carrier trapped elsewhere 0.5 eV. Charges that weren't tried can be lower, as the film itself can trap further carriers. A bond is any contact within 0.45 Å of the covalent radii's sum that no third atom bridges at over 80°. Formation energies have the Fermi level at the method's own valence edge, and exchange atoms with bcc V and trigonal Te. They leave out what the glass itself gained, where undoing the defect shows a gain. If the V held all the change, its formal valence would be the charge plus 4. An atom's spin or share is that in its Voronoi cell.", "charges_tried": ["+1", "0", "−1", "−2"], "site": "2 of 6", "place_angstrom": [2.08, 4.7, 6.76], "bonds_of_the_Te_that_was_there_in_r2scan": "O at 1.87, O at 1.90, O at 2.05, O at 2.25 Å", "the_host_cells_atoms_by_number_of_bonds_in_r2scan": {"O": {"1": 3, "2": 61, "3": 4}, "Te": {"3": 4, "4": 23, "5": 7}}, "structure_before_relaxing_made_from_the_r2scan_host": {"lattice_angstrom": [[11.875, -0.274, -0.096], [-0.276, 11.321, -0.369], [-0.094, -0.368, 12.148]], "positions_angstrom": {"O1": [9.17, 8.44, 3.34], "O2": [10.8, 4.76, 4.4], "O3": [7.98, 9.29, 10.76], "O4": [1.72, 1.35, 4.71], "O5": [10.44, 8.82, 9.7], "O6": [8.08, 7.05, 5.63], "O7": [1.74, 7.91, 6.35], "O8": [5.51, 1.97, 8.51], "O9": [10.52, 5.66, -0.03], "O10": [5.07, 6.72, 0.19], "O11": [6.28, 2.93, 11.0], "O12": [9.37, 10.06, 1.0], "O13": [4.17, 10.46, 2.33], "O14": [7.7, 7.61, 0.22], "O15": [1.58, 10.62, 2.7], "O16": [9.9, 0.14, 11.17], "O17": [0.99, 3.22, 6.39], "O18": [2.23, 3.52, 2.5], "O19": [8.88, -0.44, 8.78], "O20": [7.36, 4.9, 0.74], "O21": [0.76, 5.77, 2.8], "O22": [0.25, 9.66, 0.37], "O23": [8.53, 2.53, 0.25], "O24": [11.3, 3.49, 1.81], "O25": [9.16, 2.51, 4.29], "O26": [6.37, 0.88, 1.3], "O27": [0.35, 1.1, 0.58], "O28": [8.55, 2.21, 9.59], "O29": [0.3, 5.45, 7.47], "O30": [3.61, 11.14, 4.86], "O31": [8.28, 4.85, 3.25], "O32": [1.96, 0.86, 10.49], "O33": [6.3, 7.31, 8.41], "O34": [2.4, 10.84, -0.3], "O35": [9.06, -0.07, 3.71], "O36": [6.24, 4.85, 7.01], "O37": [5.52, 9.55, 0.29], "O38": [9.56, 2.47, 6.93], "O39": [11.2, 7.95, 7.11], "O40": [9.17, 9.71, 5.78], "O41": [3.91, 3.78, 5.82], "O42": [6.52, 9.47, 6.56], "O43": [0.54, 4.77, 10.27], "O44": [11.07, 10.39, 7.67], "O45": [6.29, 0.84, 3.87], "O46": [3.74, 2.68, 10.6], "O47": [1.04, 10.4, 5.82], "O48": [3.45, 1.93, 0.84], "O49": [1.85, 7.15, 0.04], "O50": [6.03, 10.06, 9.38], "O51": [10.93, 2.6, 11.46], "O52": [3.94, 6.44, 6.24], "O53": [4.9, 3.08, 2.72], "O54": [6.54, 3.3, 4.79], "O55": [8.67, 6.76, 9.83], "O56": [5.05, 7.75, 4.2], "O57": [4.21, 10.77, 7.48], "O58": [4.13, 5.55, 2.65], "O59": [2.5, 7.72, 3.89], "O60": [6.91, 4.81, 9.49], "O61": [3.84, 7.98, 10.49], "O62": [1.45, 7.14, 9.38], "O63": [10.05, 4.32, 8.85], "O64": [6.67, 6.88, 2.59], "O65": [2.94, 1.52, 7.27], "O66": [0.37, 8.28, 2.51], "O67": [1.61, 5.4, 5.06], "O68": [11.09, 0.78, 5.24], "Te69": [0.09, 4.82, 0.13], "Te70": [6.03, 10.66, 1.96], "Te71": [0.67, 7.16, 4.13], "Te72": [8.23, 6.32, 1.64], "Te73": [4.78, 7.26, 2.29], "Te74": [3.58, 8.12, 5.48], "Te75": [1.05, 1.15, 6.46], "Te76": [11.56, 5.77, 9.03], "Te77": [0.85, 9.36, 7.4], "Te78": [3.68, 0.81, 11.28], "Te79": [3.72, 3.85, 1.44], "Te80": [10.1, 9.98, 2.67], "Te81": [9.26, 0.92, 5.47], "Te82": [10.19, 2.45, 8.7], "Te83": [7.76, 8.7, 4.92], "Te84": [10.34, 1.6, 0.57], "Te85": [5.13, 3.48, 9.51], "Te86": [4.66, 0.97, 6.77], "Te87": [5.34, 4.9, 5.34], "Te88": [9.64, 9.16, 7.8], "Te89": [7.59, 5.99, 8.17], "Te90": [9.02, 4.38, 4.88], "Te91": [9.47, 8.36, -1.06], "Te92": [6.72, 2.46, 2.99], "Te93": [8.04, -0.22, 10.44], "Te94": [0.83, -0.55, 11.47], "Te95": [0.47, 3.98, 3.51], "Te96": [8.08, 3.63, 11.23], "Te97": [1.73, 9.13, 1.4], "Te98": [5.32, 9.12, 7.94], "Te99": [5.81, 7.73, 11.31], "Te100": [2.72, 6.45, 10.64], "Te101": [3.21, 0.54, 3.6], "V102": [2.08, 4.7, 6.76]}}, "gap_in_hse06_ev": 3.9, "gap_in_r2scan_ev": 3.06, "levels": [{"charges": "+1/0", "above_valence_edge_in_hse06_ev": 1.66, "below_conduction_edge_in_hse06_ev": 2.23, "above_valence_edge_in_r2scan_ev": 1.58}, {"charges": "0/−1", "above_valence_edge_in_hse06_ev": 2.06, "below_conduction_edge_in_hse06_ev": 1.83, "above_valence_edge_in_r2scan_ev": 1.9}, {"charges": "−1/−2", "above_valence_edge_in_hse06_ev": 2.94, "below_conduction_edge_in_hse06_ev": 0.96, "above_valence_edge_in_r2scan_ev": 2.1, "notes_on_hse06": ["Here a carrier lies mainly on the film's atoms beyond the defect's first neighbours at charge −2, in a trap that the film has anyway or that the defect made."]}], "vertical_levels": [{"from_charge": "+1", "to_charge": "0", "above_valence_edge_in_hse06_ev": 3.0, "below_conduction_edge_in_hse06_ev": 0.9}, {"from_charge": "0", "to_charge": "+1", "above_valence_edge_in_hse06_ev": 0.34, "below_conduction_edge_in_hse06_ev": 3.56}, {"from_charge": "0", "to_charge": "−1", "above_valence_edge_in_hse06_ev": 3.92, "below_conduction_edge_in_hse06_ev": -0.02, "notes_on_hse06": ["Here it lies within the conduction band."]}, {"from_charge": "−1", "to_charge": "0", "above_valence_edge_in_hse06_ev": 0.88, "below_conduction_edge_in_hse06_ev": 3.02}], "u_by_charge_in_hse06_ev": {"0": 0.4}, "states_in_hse06": [{"charge": "+1", "unpaired_electrons": 0, "lowest_of_the_charges_tried_at_fermi_levels": "below 1.66 eV", "formation_energy_in_r2scan_ev": -5.92, "correction_included_in_hse06_ev": -0.04, "bonds_of_the_added_V": "O at 1.60, O at 1.71, O at 1.78, O at 1.85, O at 2.28 Å", "unpaired_electrons_tried_in_either_method": [0], "starts": {"HSE06": 1, "r²SCAN": 8}, "largest_force_ev_per_angstrom": 0.055, "relaxed_positions_of_atoms_that_moved_over_0.15_angstrom": {"O7": [1.67, 8.04, 6.27], "O8": [5.26, 1.83, 8.59], "O9": [10.37, 5.61, 0.14], "O11": [6.37, 2.85, 10.89], "O14": [7.81, 7.46, 0.11], "O17": [1.24, 3.44, 6.37], "O28": [8.68, 2.46, 9.44], "O29": [1.67, 5.38, 7.98], "O30": [3.49, 11.05, 4.85], "O31": [8.15, 4.84, 3.38], "O33": [6.65, 7.46, 8.44], "O37": [5.7, 9.52, 0.39], "O38": [9.79, 2.23, 6.89], "O41": [3.81, 3.86, 6.11], "O43": [0.56, 4.99, 10.49], "O46": [3.77, 2.78, 10.75], "O47": [0.89, 10.46, 5.77], "O49": [2.02, 7.21, 0.27], "O52": [3.76, 6.36, 6.26], "O54": [6.36, 3.25, 4.92], "O55": [9.0, 6.67, 9.73], "O57": [4.14, 10.59, 7.47], "O60": [6.87, 5.0, 9.64], "O61": [3.91, 8.02, 10.62], "O62": [1.42, 7.35, 9.7], "O63": [10.72, 4.13, 8.41], "O65": [2.73, 1.26, 7.29], "O67": [1.52, 5.51, 5.07], "O68": [11.03, 0.63, 5.07], "Te69": [-0.01, 4.86, 0.28], "Te75": [0.9, 1.06, 6.34], "Te76": [11.98, 5.68, 8.86], "Te82": [10.36, 2.3, 8.67], "Te86": [4.48, 0.83, 6.82], "Te89": [7.71, 5.96, 8.29], "Te100": [2.75, 6.54, 10.79], "V102": [2.19, 4.72, 6.42]}}, {"charge": "0", "unpaired_electrons": 1, "carriers": "on or beside the defect", "lowest_of_the_charges_tried_at_fermi_levels": "above 1.66 eV and below 2.06 eV", "formation_energy_in_r2scan_ev": -4.34, "bonds_of_the_added_V": "O at 1.63, O at 1.86, O at 1.97, O at 2.00, O at 2.00 Å", "atoms_with_most_spin": [{"atom": "V102", "spin": 0.98}], "unpaired_electrons_tried_in_either_method": [1], "starts": {"HSE06": 1, "r²SCAN": 12}, "largest_force_ev_per_angstrom": 0.049, "relaxed_positions_of_atoms_that_moved_over_0.15_angstrom": {"O2": [10.82, 4.6, 4.63], "O4": [1.61, 1.5, 4.65], "O7": [1.6, 7.35, 6.34], "O9": [10.28, 5.69, 0.12], "O11": [6.41, 2.91, 10.91], "O15": [1.55, 10.77, 2.66], "O17": [0.54, 2.52, 6.97], "O19": [9.02, -0.43, 8.83], "O21": [0.84, 5.76, 3.11], "O24": [11.21, 3.66, 1.86], "O28": [8.69, 2.24, 9.61], "O29": [1.85, 4.49, 8.2], "O30": [3.39, 11.18, 4.91], "O31": [8.41, 4.78, 3.25], "O32": [2.11, 0.75, 10.57], "O33": [6.42, 7.44, 8.38], "O34": [2.38, 10.7, -0.18], "O36": [6.41, 4.99, 6.93], "O38": [9.49, 2.14, 6.97], "O39": [11.05, 7.7, 7.22], "O40": [9.03, 9.77, 5.79], "O41": [4.19, 3.6, 6.32], "O42": [6.35, 9.54, 6.44], "O43": [0.54, 5.1, 10.5], "O44": [11.1, 10.2, 7.44], "O46": [3.9, 2.59, 10.6], "O47": [0.52, 9.4, 5.23], "O49": [1.84, 7.5, -0.01], "O50": [6.12, 10.22, 9.27], "O51": [11.04, 2.71, 11.52], "O52": [3.98, 6.24, 6.36], "O56": [4.93, 7.57, 4.3], "O62": [1.64, 7.09, 9.27], "O63": [10.62, 3.96, 8.58], "O65": [2.9, 1.67, 7.16], "O67": [1.78, 4.37, 5.37], "O68": [10.97, 0.54, 5.25], "Te69": [-0.05, 4.99, 0.31], "Te71": [0.48, 7.46, 4.16], "Te74": [3.45, 7.85, 5.57], "Te75": [0.84, 0.83, 6.21], "Te76": [12.24, 5.27, 8.58], "Te77": [0.72, 9.01, 7.07], "Te78": [3.82, 0.8, 11.34], "Te81": [9.1, 0.79, 5.45], "Te82": [10.32, 2.13, 8.64], "Te87": [5.24, 4.9, 5.5], "V102": [2.23, 3.49, 6.68]}}, {"charge": "−1", "unpaired_electrons": 2, "carriers": "on or beside the defect", "lowest_of_the_charges_tried_at_fermi_levels": "above 2.06 eV and below 2.94 eV", "formation_energy_in_r2scan_ev": -2.44, "correction_included_in_hse06_ev": 0.16, "bonds_of_the_added_V": "O at 1.87, O at 1.90, O at 1.96, O at 2.04, O at 2.07 Å", "atoms_with_most_spin": [{"atom": "V102", "spin": 1.82}], "unpaired_electrons_tried_in_either_method": [0, 2], "starts": {"HSE06": 1, "r²SCAN": 18}, "largest_force_ev_per_angstrom": 0.029, "relaxed_positions_of_atoms_that_moved_over_0.15_angstrom": {"O1": [9.34, 8.4, 3.66], "O2": [10.91, 4.52, 4.9], "O4": [1.6, 1.57, 4.67], "O6": [8.08, 7.21, 5.85], "O7": [1.62, 7.32, 6.4], "O8": [5.62, 2.13, 8.38], "O9": [10.19, 5.66, 0.16], "O12": [9.07, 9.51, 1.13], "O13": [4.11, 10.6, 2.33], "O14": [7.79, 7.35, -0.04], "O15": [1.52, 10.83, 2.7], "O16": [9.97, 0.12, 11.38], "O17": [0.47, 2.52, 6.93], "O19": [9.07, -0.43, 8.95], "O21": [0.62, 5.74, 3.05], "O22": [0.07, 9.87, 0.56], "O24": [11.04, 3.49, 1.68], "O27": [0.43, 1.32, 0.64], "O29": [1.79, 4.5, 8.23], "O30": [3.39, 11.27, 4.91], "O31": [8.59, 4.89, 3.32], "O32": [2.04, 0.77, 10.6], "O34": [2.26, 10.71, -0.13], "O35": [8.95, -0.21, 3.64], "O36": [6.34, 4.92, 6.88], "O38": [9.45, 1.97, 7.05], "O39": [11.11, 7.72, 7.28], "O40": [8.94, 9.95, 5.81], "O41": [4.2, 3.49, 6.01], "O42": [6.34, 9.58, 6.44], "O43": [0.45, 5.19, 10.49], "O44": [11.15, 10.23, 7.48], "O46": [3.86, 2.6, 10.5], "O47": [0.55, 9.37, 5.25], "O49": [1.67, 7.66, -0.07], "O52": [3.95, 6.12, 6.25], "O54": [6.73, 3.32, 4.69], "O55": [8.85, 6.77, 9.62], "O56": [4.92, 7.59, 4.25], "O57": [4.14, 10.9, 7.56], "O59": [2.35, 7.56, 3.96], "O62": [1.56, 7.13, 9.22], "O63": [10.56, 3.91, 8.59], "O65": [2.94, 1.71, 7.25], "O66": [0.22, 8.37, 2.55], "O67": [1.75, 4.49, 5.23], "O68": [10.93, 0.49, 5.2], "Te69": [-0.17, 4.9, 0.34], "Te71": [0.42, 7.43, 4.16], "Te74": [3.43, 7.76, 5.55], "Te75": [0.78, 0.85, 6.2], "Te76": [12.15, 5.25, 8.56], "Te77": [0.79, 9.0, 7.09], "Te80": [10.02, 9.86, 2.63], "Te81": [9.05, 0.71, 5.44], "Te82": [10.29, 2.06, 8.71], "Te84": [10.4, 1.78, 0.73], "Te85": [5.25, 3.58, 9.47], "Te88": [9.71, 9.11, 7.96], "Te90": [9.04, 4.19, 4.96], "Te93": [8.21, -0.25, 10.6], "Te94": [0.75, -0.45, 11.61], "Te95": [0.54, 4.03, 3.89], "Te97": [1.7, 9.34, 1.35], "Te100": [2.55, 6.55, 10.7], "V102": [2.29, 3.48, 6.74]}}, {"charge": "−2", "unpaired_electrons": 1, "carriers": "some trapped elsewhere in the film", "lowest_of_the_charges_tried_at_fermi_levels": "above 2.94 eV", "formation_energy_in_r2scan_ev": -0.34, "correction_included_in_hse06_ev": 0.27, "bonds_of_the_added_V": "O at 1.76, O at 1.85, O at 1.88, O at 1.89, O at 1.92 Å", "shortest_new_or_shortened_unbridged_contacts_between_the_films_cations": ["Te71–Te74 at 3.13 Å"], "atoms_with_most_spin": [{"atom": "V102", "spin": 0.95}], "trapped_pairs": [{"what": "a pair of electrons", "mainly_on": [{"atom": "Te74", "share": 0.4, "from_the_added_atom_angstrom": 3.5, "bonds": "O at 1.96, O at 2.04, O at 2.12, Te at 3.13 Å"}]}], "other_minima": [{"uncorrected_energy_over_this_in_hse06_ev": 0.35, "unpaired_electrons": 1}, {"uncorrected_energy_over_this_in_hse06_ev": 0.51, "unpaired_electrons": 3, "carriers": "on or beside the defect"}, {"uncorrected_energy_over_this_in_hse06_ev": 0.56, "unpaired_electrons": 3, "carriers": "on or beside the defect"}], "unpaired_electrons_tried_in_either_method": [1, 3], "starts": {"HSE06": 4, "r²SCAN": 20}, "largest_force_ev_per_angstrom": 0.02, "relaxed_positions_of_atoms_that_moved_over_0.15_angstrom": {"O1": [9.28, 8.4, 3.49], "O2": [10.94, 4.54, 4.95], "O4": [1.62, 1.1, 4.58], "O7": [1.65, 7.99, 6.73], "O8": [5.3, 2.01, 8.54], "O9": [10.28, 5.58, 0.06], "O10": [4.98, 6.67, 0.07], "O12": [9.3, 9.75, 1.02], "O13": [4.29, 10.35, 2.35], "O14": [7.71, 7.44, 0.09], "O15": [1.71, 10.24, 2.8], "O17": [1.3, 3.31, 5.73], "O18": [2.32, 3.65, 2.7], "O21": [0.29, 5.65, 2.75], "O22": [0.29, 9.8, 0.08], "O24": [11.0, 3.31, 1.61], "O26": [6.5, 0.81, 1.39], "O28": [8.53, 2.43, 9.52], "O29": [1.66, 4.89, 7.85], "O31": [8.63, 4.87, 3.33], "O32": [1.78, 1.23, 10.41], "O33": [6.47, 7.36, 8.31], "O34": [2.35, 11.1, -0.6], "O36": [6.34, 4.75, 7.09], "O37": [5.69, 9.51, 0.31], "O38": [9.6, 2.16, 6.96], "O39": [11.1, 8.12, 7.14], "O43": [0.61, 4.96, 10.37], "O44": [10.96, 10.54, 7.67], "O46": [3.67, 3.01, 10.59], "O47": [1.06, 10.51, 6.02], "O48": [3.29, 2.11, 0.74], "O49": [1.72, 7.3, -0.08], "O51": [10.82, 2.6, 11.35], "O52": [3.63, 6.22, 6.23], "O53": [4.9, 2.77, 2.62], "O55": [8.93, 6.77, 9.67], "O56": [5.0, 7.64, 4.35], "O58": [4.59, 5.33, 2.84], "O59": [2.62, 7.22, 2.57], "O60": [6.91, 5.01, 9.59], "O63": [10.62, 4.0, 8.48], "O64": [6.81, 6.94, 2.66], "O66": [0.34, 8.21, 2.02], "O67": [1.65, 5.43, 4.75], "O68": [11.05, 0.62, 5.2], "Te69": [-0.16, 4.74, 0.31], "Te70": [6.12, 10.54, 1.99], "Te71": [1.03, 7.23, 3.59], "Te73": [4.81, 7.17, 2.53], "Te74": [3.31, 8.04, 5.57], "Te76": [12.05, 5.46, 8.67], "Te77": [0.77, 9.45, 7.58], "Te78": [3.5, 1.08, 11.15], "Te82": [10.2, 2.17, 8.75], "Te87": [5.52, 4.87, 5.42], "Te90": [9.07, 4.26, 4.98], "Te94": [0.73, -0.31, 11.34], "Te95": [0.54, 4.01, 3.92], "Te97": [1.76, 9.04, 1.02], "Te101": [3.16, 0.31, 3.57], "V102": [2.43, 4.73, 6.27]}}]}